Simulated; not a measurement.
{"property": "segregation of a dopant, solute or vacancy to a planar fault", "host": "Os", "host_structure": "hcp", "fault": "I2 stacking fault on (0 0 0 1)", "guest": "Ir on a site of Os", "series": ["Guests on sites of Os at the I2 stacking fault on (0 0 0 1) in hcp Os"], "definition": "A segregation energy is that of the cell with the guest at a site, less that with it at the reference, 11.9 Å from the fault's middle. A negative one means that the fault binds the guest.", "method": "r²SCAN, with plane waves and PAW, in a fixed periodic cell of 144 sites, in which the faults lie 26 Å apart and the guest 9.5 Å from its images. The learned potential PET-MAD, which knows no charge, relaxed 15 starts, with the guest or its neighbours pushed off each site. r²SCAN relaxed every atom, from each ideal site, keeping each start's symmetry. The plane waves faded out smoothly about a cutoff of 570 eV, with Gaussian smearing of 0.2 eV, and energies are taken to zero width. It was relaxed on 4×4×1 k-points, and its energy is on 7×7×2. The DFT code's search for lower electronic states ran on each final structure, on the coarser mesh, and included magnetic ones. PBEsol and RPBE repeated the main sites as single points on r²SCAN's structures, at 330 and 330 eV. The structures were scaled by 0.997 for PBEsol and 1.010 for RPBE, which brings the pure host to that functional's own volume. There is no spin–orbit coupling, and no vibration or temperature. Neighbours are listed out to 3.26 Å, or to 1.22 times the nearest one's distance if that is more.", "known_errors": "No segregation energy has been checked directly. The changes that they imply in an intrinsic fault's energy missed their check against four measured alloys of Cu and Ag, with 5 to 10% of solute: all fell, as measured, but the median error was 75% (8 mJ/m²), and the three of Cu fell too far. Wider or longer cells, or denser k-meshes, moved the energies of ten substitutional solutes in nonmagnetic elemental metals by 0.005 eV (5%) on average, and at most by 0.02. Larger cells weren't tried in compounds. A search with three times the starts and no symmetry changed one of 13 cases drawn at random, none of them an interstitial, by over 0.01 eV. That was Ni in TiN, by 0.06, which can leave its site in several directions. A metal's expansion is an estimate, corrected by the finer mesh's stress and a guessed stiffness, and can differ by 0.05 Å from its relaxed structure's.", "segregation_energy_on_the_site_nearest_the_fault's_middle_eV": {"r2SCAN": -0.199, "PBEsol": -0.178, "RPBE": -0.179}, "agreement": "The methods agree on the sign. They span 0.021, or 11% of their mean size.", "sites": [{"height_ang": -1.13, "segregation_energy_eV": {"r2SCAN": -0.199, "PBEsol": -0.178, "RPBE": -0.179}, "r2SCAN": {"without_the_guest": {"stacking": "cubic", "neighbours_ang": "3 Os at 2.678, 6 Os at 2.738, 3 Os at 2.753", "bader_charge_e": -0.02}, "neighbours_ang": "1 Os at 2.688, 2 Os at 2.694, 8 Os at 2.752, 1 Os at 2.762", "move_off_the_site_ang": 0.01, "bader_charge_e": -0.33, "segregation_on_the_coarser_mesh_eV": -0.217}}, {"height_ang": -3.29, "segregation_energy_eV": {"r2SCAN": -0.012, "PBEsol": -0.011, "RPBE": -0.008}, "r2SCAN": {"without_the_guest": {"stacking": "hexagonal", "neighbours_ang": "3 Os at 2.661, 3 Os at 2.678, 6 Os at 2.738", "bader_charge_e": 0.02}, "neighbours_ang": "3 Os at 2.675, 3 Os at 2.696, 6 Os at 2.741", "move_off_the_site_ang": 0.0, "bader_charge_e": -0.32, "segregation_on_the_coarser_mesh_eV": -0.007}}, {"height_ang": -5.43, "segregation_energy_eV": {"r2SCAN": 0.02}, "r2SCAN": {"without_the_guest": {"stacking": "hexagonal", "neighbours_ang": "3 Os at 2.661, 3 Os at 2.684, 6 Os at 2.738", "bader_charge_e": 0.0}, "neighbours_ang": "3 Os at 2.671, 3 Os at 2.690, 6 Os at 2.744", "move_off_the_site_ang": 0.0, "bader_charge_e": -0.33, "segregation_on_the_coarser_mesh_eV": 0.021}}, {"height_ang": -9.76, "segregation_energy_eV": {"r2SCAN": -0.014}, "r2SCAN": {"without_the_guest": {"stacking": "hexagonal", "neighbours_ang": "6 Os at 2.675, 6 Os at 2.738", "bader_charge_e": 0.0}, "neighbours_ang": "6 Os at 2.686, 6 Os at 2.742", "move_off_the_site_ang": 0.0, "bader_charge_e": -0.33, "segregation_on_the_coarser_mesh_eV": -0.013}}, {"height_ang": -11.91, "role": "the reference", "stands_at_eV": 0.0, "r2SCAN": {"without_the_guest": {"stacking": "hexagonal", "neighbours_ang": "3 Os at 2.673, 3 Os at 2.678, 6 Os at 2.738", "bader_charge_e": 0.0}, "neighbours_ang": "6 Os at 2.684, 6 Os at 2.743", "move_off_the_site_ang": 0.0, "bader_charge_e": -0.33}}], "change_in_the_fault's_energy_for_each_percent_of_those_sites_mJ_per_m2": {"about": "It's an estimate for dilute guests spread at random, with no segregation. One part sums the energies on the 6 atomic planes of Os nearest the fault, and is uncertain by about 2.1, from the reference alone. The other is from the fault's own stress, as each per cent changes the lattice by +0.004%, taken as alike along all axes.", "r2SCAN": -9.3, "its_parts": {"from_the_sites": -9.4, "from_the_lattice": 0.2}}, "relaxation_volume_at_the_reference_from_the_cell's_pressure_r2SCAN_ang3": 0.2, "clean_fault_r2SCAN": {"energy_mJ_per_m2": 810, "expansion_along_the_normal_ang": 0.08, "volume_for_each_site_ang3": 14.06}, "perfect_crystal_r2SCAN": {"space_group": "P6_3/mmc (194)", "unstrained_cell_to_which_the_indices_refer": {"a_ang": 2.738, "b_ang": 2.738, "c_ang": 4.318, "alpha": 90.0, "beta": 90.0, "gamma": 120.0}, "bulk_modulus_at_fixed_shape_and_sites_GPa": 427}, "structures_r2SCAN": {"about": "The atoms are those nearest the guest, in Å from it, with z along the fault's normal.", "cell_ang": [[8.214, -4.743, 0.0], [0.0, 9.485, 0.0], [-1.369, -0.79, 25.987]], "at_a_height_of_-1.13_ang": ["Ir 0.000 0.000 0.000", "Os -1.365 -0.788 -2.178", "Os 0.006 1.585 -2.178", "Os 1.376 -0.788 -2.178", "Os 1.373 2.385 -0.010", "Os 2.752 -0.004 -0.010", "Os -1.380 -2.381 -0.010", "Os 1.380 -2.381 -0.010", "Os -2.752 -0.004 -0.010", "Os -1.372 2.385 -0.010", "Os 0.009 -1.582 2.252", "Os -1.366 0.799 2.252", "Os 1.384 0.799 2.252", "Os 0.006 -3.155 -2.170", "Os -2.730 1.582 -2.170", "Os 2.741 1.583 -2.171", "Os -2.725 -1.573 2.241", "Os 2.744 -1.574 2.240", "Os 0.009 3.163 2.240", "Os 0.005 0.003 -4.316", "Os -1.366 -0.789 4.405", "Os 0.004 1.583 4.405", "Os 1.373 -0.788 4.405", "Os -1.364 3.956 -2.174", "Os 2.744 -3.159 -2.174", "Os 4.114 -0.787 -2.174", "Os 1.375 3.956 -2.174", "Os -1.361 -3.946 2.246", "Os -4.097 0.794 2.246", "Os -4.106 -2.371 -0.011"], "at_the_reference": ["Ir 0.000 0.000 0.000", "Os 1.370 0.791 2.166", "Os -0.001 -1.583 2.166", "Os -1.371 0.791 2.166", "Os 1.371 0.792 -2.170", "Os 0.000 -1.583 -2.170", "Os -1.371 0.791 -2.170", "Os 1.375 2.374 0.001", "Os 2.743 0.004 0.001", "Os -1.369 -2.378 0.001", "Os 1.369 -2.378 0.001", "Os -2.743 0.004 0.001", "Os -1.375 2.374 0.001", "Os 2.737 -1.581 2.155", "Os -0.001 3.160 2.155", "Os -2.738 -1.581 2.155", "Os -2.738 -1.581 -2.159", "Os 2.738 -1.580 -2.159", "Os 0.000 3.161 -2.159", "Os 0.001 0.001 -4.319", "Os 0.000 0.000 4.321", "Os 1.369 -3.954 2.157", "Os -2.740 3.163 2.157", "Os -1.371 -3.955 2.157", "Os -4.110 0.790 2.157", "Os 2.739 3.164 -2.161", "Os 4.110 0.791 -2.161", "Os 1.370 -3.954 -2.161", "Os -2.739 3.163 -2.161", "Os 4.107 2.371 0.001"]}, "run_times": ["r²SCAN relaxation of the perfect crystal, in the DFT code (2 atoms): 24 s on 8 vCPUs (AMD EPYC).", "r²SCAN relaxation of a fault, with single points of it and of the perfect crystal, in the DFT code (12 atoms): 602 s on 16 vCPUs (AMD EPYC 9755).", "a search of a guest's sites and forms on the learned potential PET-MAD (144 atoms): 71 s on 16 vCPUs (AMD EPYC).", "r²SCAN runs of the wide cell without a guest, in the DFT code, 2 runs (144 atoms): 225 to 1,464 s each on 16 vCPUs (AMD EPYC, AMD EPYC 9755).", "r²SCAN relaxation and single point of a guest at one site, in the DFT code, 3 runs (144 atoms): 67 to 68 s each on one H100.", "r²SCAN relaxation and single point of a guest at one site, in the DFT code, 2 runs (144 atoms): 1,725 to 2,674 s each on 32 vCPUs (AMD EPYC, AMD EPYC 9755).", "PBEsol search for the perfect crystal's volume, in the DFT code (2 atoms): 12 s on 8 vCPUs (AMD EPYC).", "PBEsol single points on r²SCAN's structures, in the DFT code, 3 runs (144 atoms): 691 to 1,187 s each on 16 vCPUs (AMD EPYC, AMD EPYC 9755, Intel Xeon).", "RPBE search for the perfect crystal's volume, in the DFT code (2 atoms): 15 s on 8 vCPUs (AMD EPYC).", "RPBE single points on r²SCAN's structures, in the DFT code, 3 runs (144 atoms): 789 to 1,430 s each on 16 vCPUs (AMD EPYC, Intel Xeon)."]}